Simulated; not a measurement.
{"formula": "Ti10CuSn6", "space_group": "P-31m", "property": "magnetic ground state among collinear orders", "method": {"name": "r²SCAN", "program": "dft", "known_error": "On metals with no moment on V to Ni or in an f shell in our tests, it told rightly whether a magnet has a net moment or is an antiferromagnet in 4 of 7, gave moments to 7 of 18 that have no magnetic order, and made weak magnets' moments several times too large. Its competing phases and elements may have used any of our builds. Put on one zero, their energies agreed within 0.13 meV per atom in nine of ten, but about one magnetic run in fifty ended in another state."}, "notes": ["The moments are spins alone, and a site's is that within a sphere whose radius is about 0.4 of its atom's shortest bond.", "A label such as Ti1 counts that element's sites, in the structure's order.", "The values with spin–orbit coupling rest on a further run, with no atom moved and the spins started along c. All the others leave it out.", "r²SCAN can give a metal moments that are too large, or that the real one lacks, and can choose the wrong order."], "caution": "Some of these results are doubtful; see the notes after them.", "structure": {"cell": {"a": 8.109, "c": 5.539}, "sites": [["Ti", "2c", "1/3", "2/3", 0], ["Ti", "2d", "1/3", "2/3", 0.5], ["Ti", "6k", 0.2567, 0, 0.2656], ["Cu", "1a", 0, 0, 0], ["Sn", "6k", 0.3877, 0, 0.7561]], "relaxed_in": "r²SCAN", "starting_structure": "a calculated one from the Materials Project"}, "values": {"magnetic_order": "antiferromagnetic", "kind_of_order_is_decided_in_this_method": false, "net_moment_μB_per_formula_unit": 0.0, "site_moments_μB": {"Ti1": [0.47, -0.47], "Ti2": [0.42, -0.42], "Ti3": [0.64, -0.64, 0.53, -0.53, 0.44, -0.44]}, "with_spin_orbit": {"sizes_of_spin_moments_μB": {"Ti": {"from": 0.43, "to": 0.64}}}, "without_it_on_the_same_k_points": {"sizes_of_spin_moments_μB": {"Ti": {"from": 0.43, "to": 0.64}}}, "list_of_orders": [{"order": "the ground state's order (spins opposed in half of the Ti1–Ti2 pairs at 2.78 Å, 1/3 of the Ti3–Ti3 pairs at 3.32 Å and 5/6 of the Ti2–Ti3 pairs at 3.32 Å)", "energy_meV_per_magnetic_atom": -0.6}, {"order": "parallel spins", "energy_meV_per_magnetic_atom": 0}, {"order": "spins opposed in half of the Ti1–Ti2 pairs at 2.78 Å, none of the Ti3–Ti3 pairs at 3.32 Å and half of the Ti2–Ti3 pairs at 3.32 Å (0.3 μB on Ti)", "energy_meV_per_magnetic_atom": 1.6}]}, "ground_state": {"method": "r²SCAN", "program": "dft", "energy_above_hull_meV_per_atom": 17}, "notes_on_the_results": {"notes": ["By their coarse meshes of k-points, the list's energies can be several meV off.", "The magnetic order is undecided, since the lowest states are too close to rank with confidence. One of them has a net moment of 5.5 μB per formula unit, and the values are for another. Spins are opposed in half of the Ti1–Ti2 pairs at 2.77 Å and in 5/6 of the Ti2–Ti3 pairs at 3.33 Å.", "This is the lowest state found from 75 collinear starts. The list's distances and energies, per Ti, are from rougher runs with fewer k-points, on the structure relaxed from parallel spins. With the two compared states relaxed and with the full k-points, this state lies 2.7 meV per Ti below parallel spins. The list leaves out further states, from +2.9 up.", "In its magnetic order, a distortion strains the crystal by up to 0.8% and shifts atoms by up to 0.08 Å, which is averaged out in the structure that is given."]}}